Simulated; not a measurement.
{"formula": "Rb2TbHoO4", "space_group": "P2/m", "property": "refractive index and optical absorption", "method": {"name": "r²SCAN by independent particles, moved to HSE06's gap, without excitons, local fields, phonons or spin–orbit coupling", "program": "our DFT code", "known_error": "We have no test with 4f electrons held in the core, and in our tests on 54 other crystals with direct gaps over 1.2 eV, it missed the refractive index measured below the gap by 3% on average."}, "notes": ["The 4f electrons of Tb and Ho are held in the core, so every transition from or to them is missing, and the real crystal can absorb light below these onsets.", "The remaining notes are on the crystal's structure and ground state.", "Tb and Ho are calculated as trivalent, with their 4f electrons held in the core, so those moments and levels are left out. Their PAW files are pslibrary's, regenerated with an added f projector that was set by agreement with VASP.", "Tb's filled 4f level can really lie above the anions' bands, and narrow the gap greatly.", "The gap in r²SCAN is usually too narrow, unless a real 4f level lies inside it."], "values": {"refractive_index_at_long_wavelengths": 1.83, "electronic_permittivity": 3.36, "refractive_index_at_589_nm": 1.86, "refractive_index_at_589_nm_by_polarisation": {"perpendicular to the ab plane": 1.82, "along b": 1.88, "along a": 1.88}, "birefringence_at_long_wavelengths": 0.064, "birefringence_at_589_nm": 0.068, "abbe_number": 41, "onset_of_direct_absorption_at_1_per_μm_eV": 5.22, "onset_above_band_gap_eV": 0.18, "onset_of_direct_absorption_at_10_per_μm_eV": 5.53, "direct_absorption_at_589_nm_per_μm": 0, "efficiency_of_an_ideal_solar_cell_0.5_μm_thick_by_direct_absorption_percent": 0.0}, "structure": {"cell": {"a": 6.026, "b": 3.479, "c": 6.811, "beta": 107.15}, "sites": [["Rb", "1a", 0, 0, 0], ["Rb", "1e", 0.5, 0.5, 0], ["Tb", "1f", 0, 0.5, 0.5], ["Ho", "1g", 0.5, 0, 0.5], ["O", "2m", 0.2282, 0, 0.6761], ["O", "2n", 0.2775, 0.5, 0.3245]], "relaxed_in": "r²SCAN", "starting_structure": "a calculated one from the Alexandria database"}, "ground_state": {"method": "r²SCAN", "program": "our DFT code", "energy_above_hull_meV_per_atom": 1, "magnetic_order_without_4f_moments": "none"}, "notes_on_the_results": {"notes": ["Every transition is moved up by 0.99 eV, which makes the least direct gap 5.07 eV, as in HSE06. The band gap in HSE06 is 5.04 eV, and without phonons nothing is absorbed between the two.", "The transition across r²SCAN's least direct gap, at Γ, is weak: its Kane energy 2|p|²/m is 0.02 eV, as a mean over polarisations. That is summed over the 2 transitions within about 0.03 eV of the lowest. The first transition at that point whose mean Kane energy is 1 eV or more lies 0.39 eV higher.", "The polarisations' onsets lie close together: their spread, from where one reaches 1 per μm to where all do, is 0.07 eV.", "Up to 12 eV, the mean ε₂, smoothed by 0.1 eV, has peaks of 2.6 at 7.2 eV, 3.0 at 7.9 eV and 4.7 at 9.7 eV.", "The onsets share the error of HSE06's gap. In our tests on crystals other than halides to which it gave 4 to 6 eV, HSE06 missed 14 measured band gaps by 0.4 eV on average, nearly always too narrow, and 28 edges of absorption by as much, either way."]}, "run_times": {"this_property": ["Our DFT code, HSE06 single point with band energies (8 atoms, 48 k-points, bands at 5 k-points): 1.7 min on 16 vCPUs (Intel Xeon).", "Our DFT code, r²SCAN single point with independent-particle optics (8 atoms, 120 k-points, 60-point k-mesh for the optics, 71 bands, k·p interpolation between the k-points): 45 s on 4 vCPUs (Intel Xeon).", "Our DFT code, r²SCAN single point with independent-particle optics (8 atoms, 120 k-points, 1 k-point for the optics, 26 empty bands): 24 s on 4 vCPUs (Intel Xeon).", "Together these used 32 vCPU-minutes."]}}